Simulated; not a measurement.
{"formula": "Bi1.25Ru0.75Te3", "space_group": "R-3m", "property": "random alloy", "of": {"alloy": "(Bi1-xRux)2Te3", "x": 0.375}, "method": {"name": "r²SCAN+rVV10 on a special quasirandom cell of 60 atoms, at 0 K and without the entropy of mixing", "program": "The DFT code, and icet 4.0 for the arrangement", "known_error": "We have no test on such alloys, and in our tests on eight alloys of two metals, the mixing energy missed the measured or fitted one by 17 meV per atom on average, and by 48 in Cu–Au."}, "notes": ["Bi and Ru differ by an odd number of valence electrons. The cell has no spin and no defect to compensate that, where a real alloy may trap or compensate its carriers.", "The distances are means over each shared site's 6 nearest atoms."], "values": {"mixing_energy_meV_per_atom": 34.9, "interaction_parameter_eV_per_shared_site": 0.373, "formation_energy_eV_per_atom": -0.125, "density_g_per_cm3": 8.01, "volume_Å3_per_atom": 29.86, "volume_above_vegards_law_percent": -0.6, "mean_nearest_neighbour_distances_Å": {"Bi–Te": 3.14, "Ru–Te": 2.72}}, "structure": {"cell": {"a": 4.224, "c": 28.992}, "sites": [[{"Bi": 0.625, "Ru": 0.375}, "6c", 0, 0, 0.3979], ["Te", "3a", 0, 0, 0], ["Te", "6c", 0, 0, 0.2174]], "relaxed_in": "r²SCAN+rVV10", "starting_structure": "one between the relaxed Bi2Te3 and Ru2Te3, both begun in the structure of Bi2Te3, which is a measured one from the Crystallography Open Database"}, "ground_state": {"method": "r²SCAN+rVV10", "program": "dft", "energy_above_hull_meV_per_atom": 196}, "notes_on_the_results": {"notes": ["The cell has no gap in r²SCAN+rVV10, so HSE06 wasn't run.", "By a learned potential, Ru2Te3 would distort in this structure and gain 107 meV per atom. Its energy and volume leave that out, while the alloy's cell was free to distort, so the mixing energy may be too low, and the departure from Vegard's law may be the distortion's.", "Among measured and predicted phases the hull is of RuTe2 (Pnnm), another form of Bi2Te3 (R-3m) and Bi4Te3 (R-3m), and lies 161 meV per atom below the end members in this structure, from which the mixing energy is taken.", "The mixing energy takes the end members on their usual meshes, and would be 35.1 meV per atom with them on the cell's own k-points. In our tests on small cells of metals, the k-points left errors of up to 4 meV per atom in the mixing energy.", "Neither end member was found to have moments, and the cell was calculated without spin. Another cell, which was started with parallel spins on Ru, gave a mixing energy of 34.9 meV per atom, at x = 0.375.", "The structure is the supercell's average, in Bi2Te3's symmetry, and the atoms lie up to 0.59 Å from its sites. A learned potential took the relaxation's first steps, and DFT finished it.", "The formation energy is relative to rhombohedral Bi, hcp Ru and trigonal Te."]}, "run_times": {"this_property": ["r²SCAN+rVV10 single point, 3 runs (5 atoms): from 4 s (100 k-points) to 9 s (64 k-points, spin-polarised) on 4 vCPUs, summing to 18 s.", "r²SCAN+rVV10 relaxation, 4 runs (5 atoms): from 3 s (64 k-points, 2 steps) to 19 s (338 k-points, 6 steps) on 4 vCPUs, summing to 34 s.", "r²SCAN+rVV10 single point with band energies, 2 runs (5 atoms, 144 k-points): 6 s (bands at 23 k-points) and 8 s (bands at 94 k-points) on 4 vCPUs (AMD EPYC).", "r²SCAN+rVV10+SOC single point with band energies (5 atoms, 100 k-points, bands at 6 k-points): 7 s on 4 vCPUs (AMD EPYC).", "r²SCAN+rVV10+SOC single point with band energies (5 atoms, 100 k-points, with a search for the band edges over many further k-points): 13 s on 16 vCPUs (AMD EPYC).", "The learned potential PET-MAD, first guess at the structure, which DFT may not use (5 atoms): 14 s on 4 vCPUs (AMD EPYC).", "r²SCAN+rVV10 single point, 10 runs (5 atoms): from 6 s (432 k-points, light settings) to 24 s (768 k-points) on 4 vCPUs (AMD EPYC), summing to 2.0 min.", "r²SCAN+rVV10 single point, 6 runs: from 6 s (10 atoms, 196 k-points, spin-polarised, light settings) to 3.2 min (60 atoms, 64 k-points) on 16 vCPUs (AMD EPYC), summing to 6.7 min.", "r²SCAN+rVV10 relaxation, 5 runs: from 10 s (5 atoms, 432 k-points, 8 steps) to 6.3 min (60 atoms, 36 k-points, spin-polarised, 2 steps) on 16 vCPUs (AMD EPYC), summing to 18 min.", "r²SCAN+rVV10 relaxation, 3 runs (5 atoms): from 10 s (147 k-points, 6 steps) to 23 s (100 k-points, spin-polarised, 10 steps) on 4 vCPUs (AMD EPYC), summing to 51 s.", "r²SCAN+rVV10 single point with band energies (5 atoms, 432 k-points, bands at 267 k-points): 7 s on 16 vCPUs (AMD EPYC).", "The learned potential PET-OMat, relaxations of the shaken end members, with the choice of their supercell (60 atoms): 2.2 min on 4 vCPUs (AMD EPYC).", "icet and the learned potential PET-OMat, search for a special quasirandom structure, and its relaxation to start DFT from (60 atoms): 60 s on 4 vCPUs (AMD EPYC).", "r²SCAN+rVV10 relaxation, unconverged (60 atoms, 36 k-points, spin-polarised, 6 steps): 11 min on 16 vCPUs (AMD EPYC).", "Together these used 10 vCPU-hours.", "Of these, the runs added for a random alloy's supercell (methods run: r²SCAN+rVV10, a learned potential) used 10 vCPU-hours.", "A calculation may also rest on runs that weren't added for it.", "Its runs, timed or not, include those on its pure end members."]}}